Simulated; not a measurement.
{"formula": "YbHCl", "space_group": "P4/nmm", "property": "elastic stiffness", "method": {"name": "r²SCAN, from the stresses under strains of about 1% with the atoms relaxed, at 0 K", "program": "dft", "known_error": "In our tests of r²SCAN on semiconductors and insulators without moments, the bulk modulus was typically 6% from the measured one (167 crystals), and the shear modulus 4%, mostly too high (57)."}, "notes": ["The constants are the independent ones, in Voigt's notation, with x along a and y in the plane of a and b.", "The first three moduli are a polycrystal's, as Hill's means of Reuss's and Voigt's bounds, and they give the sound speeds and the Debye temperature. The hydrostatic bulk modulus is a single crystal's, in the limit of zero pressure. The minimum conductivity is Cahill's estimate of what vibrations alone would carry in the same solid fully disordered, at high temperature, and isn't the crystal's.", "An elastically stable crystal can still have unstable vibrations.", "The values leave out spin–orbit coupling.", "The remaining notes are on the crystal's structure and ground state.", "r²SCAN binds trivalent Yb too weakly, by about 0.6 eV for each Yb atom beyond its usual error, and divalent YbCl₂ by 0.4, in our tests against measurement.", "r²SCAN puts ytterbium's filled 4f states too high, so the real gap may be much wider than r²SCAN's.", "The ground state's two gaps alone don't show whether spin–orbit coupling has inverted the bands.", "With spin–orbit coupling a gap in r²SCAN is usually too narrow, unless the bands are inverted, so it needn't be nearer the real one than the gap without."], "values": {"bulk_modulus_GPa": 49.4, "shear_modulus_GPa": 31.7, "young_modulus_GPa": 78.3, "poisson_ratio": 0.24, "elastically_stable": true, "elastic_constants_GPa": {"C11": 105, "C12": 29.5, "C13": 37.8, "C33": 50.0, "C44": 41.0, "C66": 43.1}, "density_g_per_cm3": 7.17, "hydrostatic_bulk_modulus_GPa": 46.5, "bulk_modulus_bounds_GPa": [46.5, 52.4], "shear_modulus_bounds_GPa": [28.0, 35.4], "universal_anisotropy_index": 1.5, "bulk_over_shear_modulus": 1.56, "young_moduli_along_x_y_z_GPa": [76.9, 76.9, 28.8], "linear_compressibilities_along_x_y_z_per_TPa": [3.13, 3.13, 15.3], "longitudinal_sound_speed_km_per_s": 3.57, "transverse_sound_speed_km_per_s": 2.1, "mean_sound_speed_km_per_s": 2.33, "debye_temperature_K": 274, "minimum_lattice_thermal_conductivity_W_per_m_K": 0.68}, "measured": ["Measured: density 6.875 g/cm³ (PbFCl type (matlockite), single crystal, X-ray density, single-crystal X-ray diffraction)."], "structure": {"origin_choice": 2, "cell": {"a": 3.76, "c": 6.861}, "sites": [["Yb", "2c", 0.25, 0.25, 0.1918], ["H", "2a", 0.75, 0.25, 0], ["Cl", "2c", 0.25, 0.25, 0.651]], "relaxed_in": "r²SCAN", "starting_structure": "a calculated one from the Materials Project"}, "ground_state": {"method": "r²SCAN", "program": "dft", "energy_above_hull_meV_per_atom": 0, "magnetic_order": "none"}, "run_times": {"this_property": ["r²SCAN relaxation in a fixed cell for the elastic constants, 4 runs (6 atoms, 512 k-points): from 14 s (3 steps) to 24 s (4 steps) on 16 vCPUs (AMD EPYC), summing to 75 s."]}}